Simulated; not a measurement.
{"formula": "AgInGa2Br8", "space_group": "P-3", "property": "electric field gradients and quadrupole couplings", "method": {"name": "r²SCAN+rVV10", "program": "dft", "known_error": "In our tests on 74 crystals, 83 quadrupole couplings of various elements lay typically 10% from the measured ones, and within 25% four times in five, though small ones can be far off."}, "notes": ["The gradients are for atoms at rest. Vzz is the tensor's principal value of largest size. A coupling is the size of eQVzz/h, for the isotope's tabulated quadrupole moment Q (Stone, IAEA, INDC(NDS)-0833, 2021). A site's number counts its element's sites in the structure's order.", "Spin–orbit coupling is left out, which can move the gradients at and beside In. In our tests it moved some heavy elements' by next to nothing, and Bi's in Bi₂Se₃ by over half.", "The remaining notes are on the crystal's structure and ground state.", "r²SCAN+rVV10 puts Cu's and Ag's filled d levels too high, so such a compound's gap is typically 1 to 2 eV too narrow, and can close."], "values": {"sites": {"Ag": {"Vzz_1e21_V_per_m2": -1.43, "asymmetry": 0.0}, "In": {"Vzz_1e21_V_per_m2": -0.115, "asymmetry": 0.0, "isotope": "115In", "quadrupole_coupling_size_MHz": 2.16, "highest_NQR_line_MHz": 0.359}, "Ga": {"Vzz_1e21_V_per_m2": -0.43, "asymmetry": 0.0, "isotope": "69Ga", "quadrupole_coupling_size_MHz": 1.8, "highest_NQR_line_MHz": 0.899}, "Br1": {"Vzz_1e21_V_per_m2": 35.5, "asymmetry": 0.0, "Vzz_axis": "along c (towards a neighbouring Ga)", "isotope": "79Br", "quadrupole_coupling_size_MHz": 265, "highest_NQR_line_MHz": 133}, "Br2": {"Vzz_1e21_V_per_m2": 36.2, "asymmetry": 0.14, "Vzz_axis": "towards a neighbouring Ga", "isotope": "79Br", "quadrupole_coupling_size_MHz": 270, "highest_NQR_line_MHz": 136}}}, "structure": {"cell": {"a": 6.631, "c": 9.585}, "sites": [["Ag", "1a", 0, 0, 0], ["In", "1b", 0, 0, 0.5], ["Ga", "2d", "1/3", "2/3", 0.2556], ["Br", "2d", "1/3", "2/3", 0.4987], ["Br", "6g", -0.0063, 0.3336, 0.1812]], "relaxed_in": "r²SCAN+rVV10", "starting_structure": "a calculated one from the Alexandria database"}, "ground_state": {"method": "r²SCAN+rVV10", "program": "dft", "energy_above_hull_meV_per_atom": 19, "magnetic_order": "none"}, "notes_on_the_results": {"notes": ["By Löwdin's projections, Br1's p orbital along the axis of Vzz holds 1.56 electrons, and the two across it 1.87 each on average; Br2's p orbital along the axis of Vzz holds 1.56 electrons, and the two across it 1.89 each on average. These counts move charge from anions to cations, so they compare only between sites with like neighbours, and to about 0.03 electron. In our tests such counts followed large changes of a gradient, but not always those of about 10%."]}, "run_times": {"this_property": ["r²SCAN+rVV10 single point with electric field gradients (12 atoms, 150 k-points): 8 s on 16 vCPUs (Intel Xeon).", "r²SCAN+rVV10 single point (12 atoms, 150 k-points): 16 s on 16 vCPUs (Intel Xeon).", "Together these used 6.4 vCPU-minutes."]}}